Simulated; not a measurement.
{"formula": "K2Cu2ThS4", "space_group": "C2/m", "property": "orbital make-up of the electronic states", "method": {"name": "r²SCAN, with Löwdin's projections of the states", "program": "our DFT code", "known_error": "In our tests on 61 crystals, our DFT code and VASP agreed within 0.05 eV on a centre and 1 point on a share nine times in ten, but another choice of orbitals often changes a share by 10 to 60% of itself, and typically moves a centre by 0.1 eV, or by 0.3 for an early metal's d and 0.7 for a metal's p."}, "notes": ["Our DFT code projects the states on free atoms' orbitals, made orthogonal by Löwdin's method, and our own script averages over energy, so counts and shares are approximate.", "A shell's centre is the mean energy of the middle 80% of its filled states, over all its element's atoms, and its marks are the means around their 10% and 90% points. Its count includes its share of the bonds, so a formally empty shell has one too.", "Energies are from the valence-band top, and states are counted down to −12 eV, or −17 for K 3p, Th 6d and S 3p. A shell may have gaps between its marks, so its centre is a mean and needn't be a level. Weight in a distant band can pull a mark far out, and the centre too.", "The shares of the highest filled and the lowest empty state are means over any states that are degenerate with them. Those within 0.3 eV can differ, since a flatter band nearby can outweigh that state.", "In reality the 5f states of Th are much changed by spin–orbit coupling and by correlation, which are left out, so their figures are only a rough guide.", "The rest of the states lies in shells that aren't named, such as most elements' outer s, or in no orbital, as between the atoms. Most metals' empty p shells aren't projected on, so their neighbours' counts and shares take in part of that weight.", "The d shell of Th is wide enough to take in part of the neighbours' states, so its weight in the filled states can be too high.", "The f shell of Th is empty in the free atom, so its count is mixed in from other states, and its weight in the filled states depends much on the projection.", "r²SCAN puts the empty f levels of Th too low, so their share of the lowest empty states can be too high.", "These states are calculated without spin–orbit coupling, which would split Th 5f and Th 6d.", "The remaining notes are on the crystal's structure and ground state.", "r²SCAN puts Cu's and Ag's filled d levels too high, so such a compound's gap is typically 0.6 to 1.1 eV too narrow, and can close."], "structure": {"cell": {"a": 14.533, "b": 4.013, "c": 7.617, "beta": 110.18}, "sites": [["K", "4i", 0.1378, 0, 0.566], ["Cu", "4i", 0.3185, 0, 0.012], ["Th", "2a", 0, 0, 0], ["S", "4i", 0.2028, 0, 0.1728], ["S", "4i", 0.4767, 0, 0.2376]], "relaxed_in": "r²SCAN", "starting_structure": "a measured one from the Crystallography Open Database"}, "values": {"filled_shells": {"K 3p": {"electrons_per_atom": 6.0, "centre_eV": -14.41, "lower_mark_eV": -14.6, "upper_mark_eV": -14.2}, "Cu 3d": {"electrons_per_atom": 9.7, "centre_eV": -1.94, "lower_mark_eV": -3.7, "upper_mark_eV": -0.8}, "Th 6d": {"electrons_per_atom": 2.4, "centre_eV": null, "lower_mark_eV": null, "upper_mark_eV": -1.4}, "Th 5f": {"electrons_per_atom": 0.7, "centre_eV": -2.09, "lower_mark_eV": -4.0, "upper_mark_eV": -0.6}, "S 3p": {"electrons_per_atom": 4.9, "centre_eV": -3.26, "lower_mark_eV": -4.8, "upper_mark_eV": -1.0}}, "shares_within_0.3_eV_of_the_valence_band_top_percent": {"Cu 3d": 51, "S 3p": 42, "Th 6d": 2, "Th 5f": 2, "the rest": 2}, "shares_within_0.3_eV_of_the_conduction_band_bottom_percent": {"Th 6d": 68, "S 3p": 12, "Th 5f": 6, "Cu 3d": 2, "the rest": 12}, "shares_of_the_highest_filled_state_percent": {"Cu 3d": 48, "S 3p": 47, "Th 5f": 4, "the rest": 1}, "shares_of_the_lowest_empty_state_percent": {"Th 6d": 74, "S 3p": 11, "Cu 3d": 1, "the rest": 13}}, "ground_state": {"method": "r²SCAN", "program": "our DFT code", "energy_above_hull_meV_per_atom": 1, "magnetic_order": "none"}, "notes_on_the_results": {"notes": ["Part of Th 6d lies far down, among the s bands, which pull its lower mark down to −12.9 eV, and can pull its centre too, which comes out at −4.65 eV, so neither is given as a value.", "The highest energy at which K 3p holds most of the states is −14.28 eV, and the next band begins 0.60 eV above that."]}, "run_times": {"this_property": ["Our DFT code, r²SCAN single point with density of states (9 atoms, 196 k-points, 1,800-point k-mesh for the density of states): 32 s on 16 vCPUs (AMD EPYC)."]}}